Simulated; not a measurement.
{"formula": "LaV2O6(IO3)", "space_group": "Pbcm", "property": "electric field gradients and quadrupole couplings", "method": {"name": "r²SCAN", "program": "dft", "known_error": "In our tests on 74 crystals, 83 quadrupole couplings of various elements lay typically 10% from the measured ones, and within 25% four times in five, though small ones can be far off."}, "notes": ["The gradients are for atoms at rest. Vzz is the tensor's principal value of largest size. A coupling is the size of eQVzz/h, for the isotope's tabulated quadrupole moment Q (Stone, IAEA, INDC(NDS)-0833, 2021). A site's number counts its element's sites in the structure's order.", "Spin–orbit coupling is left out, which can move the gradients at and beside I. In our tests it moved some heavy elements' by next to nothing, and Bi's in Bi₂Se₃ by over half.", "The remaining notes are on the crystal's structure and ground state.", "In our tests on thirteen oxides of pentavalent V, the gap in r²SCAN was from 13% narrower than the measured one to 30% wider, and more often wider."], "caution": "Some of these results are doubtful; see the notes after them.", "values": {"sites": {"La": {"Vzz_1e21_V_per_m2": 3.98, "asymmetry": 0.16, "isotope": "139La", "quadrupole_coupling_size_MHz": 19.8, "highest_NQR_line_MHz": 4.24}, "V1": {"Vzz_1e21_V_per_m2": 4.5, "asymmetry": 0.1, "isotope": "51V", "quadrupole_coupling_size_MHz": 5.66, "highest_NQR_line_MHz": 1.21}, "V2": {"Vzz_1e21_V_per_m2": -5.14, "asymmetry": 0.52, "isotope": "51V", "quadrupole_coupling_size_MHz": 6.46, "highest_NQR_line_MHz": 1.35}, "I": {"Vzz_1e21_V_per_m2": -53.6, "asymmetry": 0.1, "Vzz_axis": "at 59° to its shortest bond (to O)", "isotope": "127I", "quadrupole_coupling_size_MHz": 892, "highest_NQR_line_MHz": 267}, "O1": {"Vzz_1e21_V_per_m2": -5.07, "asymmetry": 0.8, "isotope": "17O", "quadrupole_coupling_size_MHz": 3.14, "highest_NQR_line_MHz": 0.857}, "O2": {"Vzz_1e21_V_per_m2": -3.66, "asymmetry": 0.74, "isotope": "17O", "quadrupole_coupling_size_MHz": 2.27, "highest_NQR_line_MHz": 0.627}, "O3": {"Vzz_1e21_V_per_m2": -3.24, "asymmetry": 0.05, "isotope": "17O", "quadrupole_coupling_size_MHz": 2.0, "highest_NQR_line_MHz": 0.601}, "O4": {"Vzz_1e21_V_per_m2": -4.3, "asymmetry": 0.96, "isotope": "17O", "quadrupole_coupling_size_MHz": 2.66, "highest_NQR_line_MHz": 0.708}, "O5": {"Vzz_1e21_V_per_m2": 14.2, "asymmetry": 0.18, "isotope": "17O", "quadrupole_coupling_size_MHz": 8.82, "highest_NQR_line_MHz": 2.63}, "O6": {"Vzz_1e21_V_per_m2": 13.2, "asymmetry": 0.16, "isotope": "17O", "quadrupole_coupling_size_MHz": 8.19, "highest_NQR_line_MHz": 2.45}, "O7": {"Vzz_1e21_V_per_m2": -4.23, "asymmetry": 0.54, "isotope": "17O", "quadrupole_coupling_size_MHz": 2.62, "highest_NQR_line_MHz": 0.747}}}, "structure": {"cell": {"a": 7.105, "b": 14.63, "c": 7.285}, "sites": [["La", "4d", 0.1521, 0.0485, 0.25], ["V", "4c", 0.4726, 0.25, 0], ["V", "4d", 0.1789, 0.7711, 0.25], ["I", "4d", 0.2961, 0.4421, 0.25], ["O", "4c", 0.7442, 0.25, 0], ["O", "4d", 0.0095, 0.6951, 0.25], ["O", "4d", 0.0833, 0.8735, 0.25], ["O", "4d", 0.4619, 0.7768, 0.25], ["O", "4d", 0.4773, 0.9953, 0.25], ["O", "8e", 0.1761, 0.5082, 0.0718], ["O", "8e", 0.3404, 0.1591, 0.0416]], "relaxed_in": "r²SCAN", "starting_structure": "a measured one from the Crystallography Open Database"}, "ground_state": {"method": "r²SCAN", "program": "dft", "energy_above_hull_meV_per_atom": 0, "magnetic_order": "none"}, "notes_on_the_results": {"notes": ["Among the atoms of I, Vzz lies along 2 different directions.", "By Löwdin's projections, I's p orbital along the axis of Vzz holds 1.14 electrons, and the two across it 0.83 each on average. These counts move charge from anions to cations, so they compare only between sites with like neighbours, and to about 0.03 electron. In our tests such counts followed large changes of a gradient, but not always those of about 10%.", "Where the asymmetry is near 1, Vzz's sign and axis say little."]}, "run_times": {"this_property": ["r²SCAN single point with electric field gradients (52 atoms, 48 k-points): 31 s on 16 vCPUs (AMD EPYC).", "r²SCAN single point (52 atoms, 48 k-points): 53 s on 16 vCPUs (AMD EPYC).", "Together these used 22 vCPU-minutes."]}}